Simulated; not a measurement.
{"formula": "AgNpBr6", "space_group": "C2/m", "property": "Bader charges", "method": {"name": "r²SCAN+rVV10, with Bader's analysis of the density", "program": "our DFT code", "known_error": "In our tests on over 100 crystals, our DFT code's and VASP's mean charges of an element differed by 0.01 e in the median, and by about 0.3 e at most, in perchlorates, where our DFT code's match a calculation with all the electrons."}, "notes": ["Sites are numbered by element in the order of the structure's list, and are given only where an element's atoms differ by 0.05 e or more.", "A Bader charge is not an oxidation state: in a salt it's usually smaller, and in an alloy it also counts how the atoms share the space.", "Our own script averages the atoms' charges, and gives any maximum of the density on a bond between two like atoms of a non-metal or metalloid to those atoms.", "The values leave out spin–orbit coupling.", "The remaining notes are on the crystal's structure and ground state.", "A partly filled 5f shell has several states in r²SCAN, and a calculation can end in one that is up to 0.1 eV per atom above the lowest, with another gap and another ranking of the magnetic orders.", "The ground state's moments on neptunium are the spins alone, without the orbital moments that spin–orbit coupling brings. The real moments on neptunium, and their order, may be quite different, or they may vanish.", "r²SCAN puts the filled 5f levels of neptunium too high and the empty ones too low, so the real gap may be much wider than r²SCAN's, as it was by 1.5 to 2 eV in our tests of three dioxides.", "r²SCAN+rVV10 can choose the wrong magnetic order, or give one to a crystal that really has none."], "structure": {"cell": {"a": 6.869, "b": 11.502, "c": 6.908, "beta": 112.78}, "sites": [["Ag", "2a", 0, 0, 0], ["Np", "2d", 0, 0.5, 0.5], ["Br", "4i", 0.2675, 0, 0.7354], ["Br", "8j", 0.2646, 0.3321, 0.7598]], "relaxed_in": "r²SCAN+rVV10", "starting_structure": "a calculated one from the Alexandria database"}, "values": {"mean_charges_e": {"Ag": 0.65, "Np": 2.12, "Br": -0.46}, "charges_of_unlike_sites_e": {"Br1": -0.51, "Br2": -0.44}, "mean_basin_volumes_Å3": {"Ag": 18.3, "Np": 19.1, "Br": 35.6}}, "ground_state": {"method": "r²SCAN+rVV10", "program": "our DFT code", "energy_above_hull_meV_per_atom": 1, "magnetic_order": "ferrimagnetic"}, "run_times": {"this_property": ["Our DFT code, r²SCAN+rVV10 single point with Bader charges (8 atoms, 180 k-points, spin-polarised): 25 s on 16 vCPUs (Intel Xeon)."]}}